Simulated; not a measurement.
{"formula": "CaFeCoB2", "space_group": "I-4m2", "property": "magnetic moments under pressure", "method": {"name": "r²SCAN, from cells of slightly less and more volume with the shape and atoms relaxed, at 0 K", "program": "dft", "known_error": "In our tests of r²SCAN on three strongly magnetic metals, the net moment's fall with pressure was within 12% of the measured one in two of them, but three times too small in YFe₂, and in 29 crystals whose d ln m/d ln V was 1 or more, another meta-GGA found no magnetic order in half, and typically differed by a factor of two in the rest."}, "notes": ["The remaining notes are on the crystal's structure and ground state.", "r²SCAN puts the magnetic metals Cr, Fe and Co too low in energy beside many of their compounds, so one that has been made can seem unstable, most of all where that element is among its competing phases.", "r²SCAN can give a metal moments that are too large, or that the real one lacks, and can choose the wrong order."], "caution": "The crystal's structure or ground state is in some doubt; see the notes after the results.", "values": {"log_moment_slope_with_log_volume": 0.37, "hydrostatic_bulk_modulus_GPa": 98.6}, "structure": {"cell": {"a": 3.603, "c": 9.804}, "sites": [["Ca", "2a", 0, 0, 0], ["Fe", "2c", 0, 0.5, 0.25], ["Co", "2d", 0, 0.5, 0.75], ["B", "4e", 0, 0, 0.3268]], "relaxed_in": "r²SCAN", "starting_structure": "a calculated one from the Alexandria database"}, "ground_state": {"method": "r²SCAN", "program": "dft", "energy_above_hull_meV_per_atom": 94, "magnetic_order": "antiferromagnetic"}, "notes_on_the_results": {"notes": ["With 2% less and more volume (steps of 0.02 in ln V), and the shape and atoms relaxed, in the same magnetic order, the pressure changes by +2.04 and −1.90 GPa, which is a bulk modulus of 98.6 GPa. Each 1% of volume changes a by 0.23% and c by 0.55%.", "The integral of the spin density's size, which is 0.25 μB per atom, changes by −0.79% when squeezed and by +0.68% when stretched, so d ln m/d ln V is 0.37.", "The remaining notes are on the crystal's structure and ground state.", "In its magnetic order, a distortion shifts atoms by up to 0.04 Å, which is averaged out in the structure that is given."]}, "run_times": {"this_property": ["r²SCAN relaxation in a fixed cell, 7 runs (20 atoms, 405 k-points, spin-polarised): from 82 s (2 steps) to 7.4 min (6 steps) on 16 vCPUs, summing to 32 min."]}}